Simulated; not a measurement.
{"formula": "C3H10Mn2N2Se2", "space_group": "Cmc2_1", "property": "lattice thermal conductivity", "of": {"temperature_K": 300}, "method": {"name": "the phonons' Boltzmann equation with three-phonon, four-phonon and isotope scattering but none by spins, and wave-like tunnelling between branches, on forces from r²SCAN+rVV10", "program": "The DFT code, phono3py 4.13 and FourPhonon 1.3, with our own scripts for the force constants", "known_error": "In our tests near 300 K, some in PBEsol, crystals that were too anharmonic for this method or had imaginary modes came out at 0.3 to 4 times the measured value."}, "notes": ["The forces are those of the antiferromagnetic state that was calculated, at 0 K. Heat that the spins carry is left out, and so is their scattering of phonons. That scattering would lower the lattice's part, above all where the spins are disordered. In our test at 300 K, MnF₂, MnO and MnTe, and NiO and Fe₂O₃ with a U, came out at 0.7 to 1.4 times their measured conductivities, but Cr₂O₃ at 3.4 times.", "An element's sites are numbered in the order in which the structure lists them.", "Wavevectors q are in the reciprocal axes of the conventional cell.", "The remaining notes are on the crystal's structure and ground state.", "Without a U, the gap in r²SCAN+rVV10 of a compound with moments on an open d shell can be several times too narrow.", "r²SCAN+rVV10 can choose the wrong magnetic order, or give one to a crystal that really has none."], "caution": "Some of these results are doubtful; see the notes after them.", "structure": {"cell": {"a": 20.244, "b": 6.594, "c": 6.54}, "sites": [["N", "8b", 0.1247, 0.1946, 0], ["H", "4a", 0, 0.0116, 0.0043], ["H", "4a", 0, 0.2136, 0.182], ["H", "8b", 0.0608, 0.4311, 0.93], ["H", "8b", 0.0611, 0.231, 0.7531], ["H", "8b", 0.1293, 0.0405, -0.0137], ["H", "8b", 0.1278, 0.2256, 0.1532], ["Mn", "8b", 0.2101, 0.3426, 0.8643], ["C", "4a", 0, 0.1775, 0.0181], ["C", "8b", 0.0614, 0.2655, 0.9168], ["Se", "8b", 0.184, 0.3026, 0.4881]], "relaxed_in": "r²SCAN+rVV10", "starting_structure": "a measured one from the Crystallography Open Database"}, "values": {"conductivity_W_per_m_K": null}, "ground_state": {"method": "r²SCAN+rVV10", "program": "dft", "energy_above_hull_meV_per_atom": 57, "magnetic_order": "antiferromagnetic"}, "notes_on_the_results": {"notes": ["The conductivity isn't settled, since the calculation gives its phonons a mean width of 61.4% of their frequencies, counting none as over 100%, which is too wide for the method, whose limit is 8%. That width may be the method's error, since the crystal has stiff bonds, with phonons up to 3378 cm⁻¹, and where such bonds swing, as in a molecular ion, this method can overstate four-phonon scattering. Without four-phonon scattering, whose calculated rates are unsure once they are so high, the mean width would be 3.5%. The fitted force constants give no imaginary phonon.", "The solution itself came to 3.36 W/(m K), as a mean over directions. That and the figures below may be far off, and count as no values. In our tests, crystals that were too anharmonic mostly came out at 0.4 to 0.9 times their measured conductivities, but CuI at 4 times. The force constants were fitted to the forces in 70 randomly displaced supercells, with Born charges found by perturbation theory with PBEsol+U, on the crystal as relaxed in that, with a U of 3.9 eV on Mn.", "By direction, the solution came to 0.99 W/(m K) along a, 4.67 along b and 4.41 along c.", "The heat capacity is 1.56 MJ/(m³ K). In displacements as large as classical thermal motion's, the cubic forces are 14% of the harmonic ones. The strongest bonds set that figure, which says little of a loosely held atom. Over all the modes, most of which carry little heat, the phonons' widths are on average 61.4% of their frequencies, and would be 3.5% without four-phonon scattering. Four-phonon collisions make 68% of the scattering of those that carry the heat.", "Half of the heat is carried by phonons below 24 cm⁻¹, and nine tenths below 214, in a spectrum that reaches 3378 and whose widest gap runs from 1636 to 2976. Half is carried by free paths of over 5.5 nm, in modes that hold 0.19% of the heat capacity. Half is carried by phonons that are faster than 1.5 km/s, and half by those that live longer than 2.8 ps. These medians follow whichever modes still carry the heat, so more scattering can raise them. Those figures are of the mean over directions. In the worst one, half of the heat is carried by modes that hold 0.08% of the heat capacity, and the carriers' velocities have a median component that way of 1.6 km/s, and their lifetimes a median of 2.8 ps. In the best, those are 0.19%, 1.2 km/s and 0.63 ps.", "By frequency, in steps of 25 cm⁻¹ from zero, the shares of the heat are 61, 22, 3, 1, 0, 1, 1, 1, 2 and 6%, with 3% above 250. By branch, counted from the lowest at each wavevector, the first 6 carry 32, 44, 6, 1, 1 and 0%, and the other 108 together 15%.", "These are the 8 modes with the largest shares of the heat on this mesh of 150 wavevectors, each with its number of equivalent wavevectors, its frequency, speed and lifetime, and their joint share: branch 2 at q = (0, 0, 1/5), ×2, 17 cm⁻¹, 1.8 km/s, 12 ps, 19.2%; branch 1 at q = (0, 0, 1/5), ×2, 15 cm⁻¹, 1.5 km/s, 11 ps, 12.1%; branch 2 at q = (1/3, 0, 1/5), ×4, 25 cm⁻¹, 2.3 km/s, 2.9 ps, 12.0%; branch 1 at q = (1/3, 0, 1/5), ×4, 18 cm⁻¹, 1.5 km/s, 4.1 ps, 7.1%; branch 3 at q = (0, 1/5, 0), ×2, 36 cm⁻¹, 3.2 km/s, 0.63 ps, 3.2%; branch 2 at q = (2/3, 0, 1/5), ×4, 33 cm⁻¹, 2.0 km/s, 1.1 ps, 2.6%; branch 1 at q = (1/3, 0, 0), ×2, 9 cm⁻¹, 1.6 km/s, 4.5 ps, 2.2%; branch 2 at q = (0, 2/5, 1/5), ×4, 40 cm⁻¹, 2.0 km/s, 0.97 ps, 2.1%. The modes nearest Γ also stand for the longer waves that the mesh misses, so their shares, and those of the lowest frequencies, depend on the mesh. The four-phonon rates are sampled at random, so the lifetime and share of a mode that is scattered mostly that way can be far off.", "It would be 23% higher without four-phonon scattering, the same with one isotope of each element, and the same by relaxation times, which treat every collision as resisting the flow. Tunnelling between modes gives 98% of it, or 3.3 W/(m K), which is left out of the shares of the heat above. In grains of 100 nm, whose walls scatter every phonon, it is 3.35 W/(m K), or 100% as much. That includes 3.3 W/(m K) of tunnelling, which was calculated again with the walls' scattering added to the modes' widths. Of the heat in those grains, tunnelling aside, half is carried below 24 cm⁻¹ and nine tenths below 222, and the lowest three branches carry 81%. With tunnelling, the conductivity within such a grain is 0.99 W/(m K) along a, 4.67 along b and 4.40 along c. Tunnelling isn't calculated again for the mean values without four-phonon scattering and with one isotope of each element, but is held at 3.3 W/(m K).", "By the fitted force constants, the lowest optical mode at Γ is 31 cm⁻¹, with 57% of its kinetic energy on H (19% on H3 and 18% on H4) and 39% on C (36% on C2); and the lowest mode of the waves that double the cell, at the zone-boundary point q = (1, 0, 0), is 8 cm⁻¹, with 55% of its kinetic energy on H (18% on H3 and 17% on H4) and 38% on C (35% on C2). Under 40 cm⁻¹ the fit can be off by tens of cm⁻¹, and can hide a weak instability. A mode can be low because its atoms are heavy, so these shares needn't show which atom is held most loosely.", "At 300 K its phonons are strongly damped. Heat then also shifts their frequencies, which is left out, and can change the value by a third or more. The widths and the four-phonon share may be too high, and the conductivity too low, since the crystal has stiff bonds, with phonons up to 3378 cm⁻¹, and where such bonds swing, as in a molecular ion, this method can overstate four-phonon scattering. Hydrogen's zero-point motion is large, and its effect on the force constants is left out. In our test, r²SCAN gave LiH 1.5 times its measured conductivity, and NaH 3 times a pressed pellet's.", "In its harmonic spectrum, by frozen waves, a mode at Γ or on the zone's boundary is too soft, beside the calculation's noise, to be sure of its frequency or that it's real.", "The remaining notes are on the crystal's structure and ground state.", "A non-collinear magnetic order, of which none was calculated, is likely to be lower."]}, "run_times": {"this_property": ["Drawing of randomly displaced supercells: 5 s on 4 vCPUs (AMD EPYC).", "r²SCAN+rVV10 single point, 74 runs (spin-polarised): from 13 s (114 atoms, 2 k-points) to 67 s (190 atoms, 6 k-points) on 16 vCPUs (AMD EPYC), summing to 35 min.", "PBEsol+U single point (38 atoms, 24 k-points, spin-polarised): 35 s on 4 vCPUs (Intel Xeon).", "PBEsol+U single point (38 atoms, 120 k-points, spin-polarised): 33 s on 16 vCPUs (AMD EPYC).", "PBEsol+U relaxation (38 atoms, 24 k-points, spin-polarised, 7 steps): 26 s on 16 vCPUs (AMD EPYC).", "PBEsol+U single point with band energies, 2 runs (38 atoms, 120 k-points, spin-polarised): 41 s (bands at 11 k-points) and 59 s (bands at 55 k-points) on 16 vCPUs (AMD EPYC).", "PBEsol+U DFPT permittivity and Born charges with their ground state (38 atoms, 24 k-points, further k-points of its own for the field's response, spin-polarised): 58 s on 16 vCPUs (AMD EPYC).", "phono3py and FourPhonon, phonon Boltzmann transport with three-phonon scattering and randomly sampled four-phonon processes, after a fit of force constants to given forces (38 atoms, 150 three-phonon q-points): 12 min on 16 vCPUs (AMD EPYC).", "Together these used 14 vCPU-hours."]}}